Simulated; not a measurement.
{"formula": "Ta3Se4S2", "space_group": "P3m1", "property": "magnetic ground state among collinear orders", "method": {"name": "r²SCAN+rVV10", "program": "dft", "known_error": "On metals with no moment on V to Ni or in an f shell in our tests, it told rightly whether a magnet has a net moment or is an antiferromagnet in 4 of 7, gave moments to 7 of 18 that have no magnetic order, and made weak magnets' moments several times too large. Its competing phases and elements may have used any of our builds. Put on one zero, their energies agreed within 0.13 meV per atom in nine of ten, but about one magnetic run in fifty ended in another state."}, "notes": ["The moments are spins alone, and a site's is that within a sphere whose radius is about 0.4 of its atom's shortest bond.", "A label such as Ta1 counts that element's sites, in the structure's order.", "The values with spin–orbit coupling rest on a further run, with no atom moved and the spins started along c. All the others leave it out.", "The magnetic orders were compared without spin–orbit coupling, which is strong on Ta, and can change which is lowest.", "r²SCAN+rVV10 can give a metal moments that are too large, or that the real one lacks, and can choose the wrong order."], "caution": "Some of these results are doubtful; see the notes after them.", "values": {"magnetic_order": "ferromagnetic", "kind_of_order_is_decided_in_this_method": false, "net_moment_μB_per_formula_unit": 2.28, "magnetisation_T": 0.13, "site_moments_μB": {"Ta1": 0.4, "Ta2": 0.31, "Ta3": 0.4}, "spin_polarisation_at_fermi_level_percent": -37, "with_spin_orbit": {"sizes_of_spin_moments_μB": {"Ta": 0.34}, "net_spin_moment_μB_per_formula_unit": 2.12}, "without_it_on_the_same_k_points": {"sizes_of_spin_moments_μB": {"Ta": 0.38}, "net_spin_moment_μB_per_formula_unit": 2.34}, "list_of_orders": [{"order": "parallel spins", "energy_meV_per_magnetic_atom": 0}, {"order": "spins opposed in none of the Ta2–Ta3 pairs at 6.62 Å, all of the Ta1–Ta2 pairs at 6.83 Å and none of the Ta1–Ta3 pairs at 6.84 Å", "energy_meV_per_magnetic_atom": 1.0}, {"order": "spins opposed in none of the Ta2–Ta3 pairs at 6.62 Å, none of the Ta1–Ta2 pairs at 6.83 Å and all of the Ta1–Ta3 pairs at 6.84 Å", "energy_meV_per_magnetic_atom": 1.2}]}, "structure": {"cell": {"a": 3.409, "c": 19.702}, "sites": [["Ta", "1a", 0, 0, 0], ["Ta", "1a", 0, 0, 0.3467], ["Ta", "1b", "1/3", "2/3", 0.6676], ["Se", "1a", 0, 0, 0.5823], ["Se", "1a", 0, 0, 0.753], ["Se", "1b", "1/3", "2/3", 0.0853], ["Se", "1b", "1/3", "2/3", 0.9146], ["S", "1b", "1/3", "2/3", 0.269], ["S", "1b", "1/3", "2/3", 0.4245]], "relaxed_in": "r²SCAN+rVV10", "starting_structure": "a calculated one from the Alexandria database"}, "ground_state": {"method": "r²SCAN+rVV10", "program": "dft", "energy_above_hull_meV_per_atom": 21}, "notes_on_the_results": {"notes": ["By their coarse meshes of k-points, the list's energies can be several meV off.", "The polarisation is averaged over about 0.1 eV, and is negative since it favours the minority spin.", "The magnetic order is undecided, since the lowest states are too close to rank with confidence. One of them has opposed spins and no net moment, and the values are for another.", "This is the lowest state found from 23 collinear starts. The list's distances and energies, per Ta, are from rougher runs with fewer k-points, on the structure relaxed from parallel spins. With the two compared states relaxed and with the full k-points, the best other state lies 1.1 meV per Ta higher. The list leaves out further states, from +1.3 up.", "It isn't a half-metal: the minority spin has a gap of 0.28 eV, but the Fermi level lies 0.27 eV above it."]}}